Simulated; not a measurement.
{"formula": "Cu3Ge", "space_group": "Pmmn", "property": "core-level shift in X-ray photoemission", "of": {"line": "Cu 2p", "reference": "copper, in space group 225"}, "method": {"name": "r²SCAN without spin–orbit coupling, with a core electron lifted to the Fermi level on one atom in a supercell of 32 atoms, and the valence electrons relaxed (ΔSCF). Our own script subtracts the reference crystal's result", "program": "VASP 6.6.1", "known_error": "In our tests on 43 lines of metals it missed the measured shifts by 0.3 eV on average, and Pd's and Pt's in intermetallics were about 0.6 too high."}, "notes": ["The sites of Cu are numbered as the structure lists them, and a value without a site is the mean over its atoms.", "A positive shift is a higher binding energy than the reference's. The initial-state part is from the level's depth in the ground state, and the screening part is positive where the hole is screened less well than in the reference. Satellites, vibrations and surfaces are left out.", "The level's depth is from the crystal's own cell, and the screening part from two runs of the supercell with the same settings, with the hole and without. There the hole's atom is a species of its own, and the others may have softer PAW files.", "The reference was calculated at its measured structure."], "structure": {"origin_choice": 2, "cell": {"a": 4.173, "b": 5.237, "c": 4.527}, "sites": [["Cu", "2a", 0.25, 0.25, 0.1648], ["Cu", "4e", 0.25, 0.0014, 0.6638], ["Ge", "2b", 0.25, 0.75, 0.1755]], "relaxed_in": "r²SCAN", "starting_structure": "a calculated one from the Materials Project"}, "values": {"binding_energy_from_the_fermi_level_eV": 933.21, "binding_energy_shift_eV": 0.51, "initial_state_part_eV": 0.4, "screening_part_eV": 0.1, "binding_energy_from_the_fermi_level_by_site_eV": {"Cu1": 933.19, "Cu2": 933.21}, "binding_energy_shift_by_site_eV": {"Cu1": 0.49, "Cu2": 0.51}, "initial_state_part_by_site_eV": {"Cu1": 0.37, "Cu2": 0.42}, "screening_part_by_site_eV": {"Cu1": 0.12, "Cu2": 0.09}, "counted_from": "the Fermi level", "reference_counted_from": "the Fermi level"}, "ground_state": {"method": "r²SCAN", "program": "our DFT code", "energy_above_hull_meV_per_atom": 15, "magnetic_order": "none"}, "run_times": {"this_property": ["VASP, r²SCAN ground state with its core levels, 2 runs: 18 s (1 atom, 26×26×26 k-mesh) and 89 s (8 atoms, 882 k-points) on 16 vCPUs (AMD EPYC).", "VASP, r²SCAN ΔSCF core-level binding energy from a ground state and a core-hole run, 3 runs (4×4×4 k-mesh): from 3.9 min (27 atoms) to 5.3 min (32 atoms) on 16 vCPUs, summing to 14 min.", "Together these used 4.3 vCPU-hours.", "Its runs, timed or not, include those on its reference."]}}